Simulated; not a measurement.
{"formula": "MgAl2O4", "space_group": "Fd-3m", "property": "barrier to an ion's migration", "of": {"ion": "O", "charge": -2, "mechanism": "vacancy", "path": "the easiest"}, "method": {"name": "r²SCAN in a supercell, on paths from nudged elastic bands in the learned potential PET-MAD", "program": "The DFT code, with UPET 0.3.1 and ASE 3.30 for the paths", "known_error": "For doubly charged ions in crystals without moments we have compared only four barriers with measurements, which plain r²SCAN missed by 0.1 to 0.3 eV, three of them too low."}, "notes": ["The barrier is the least energy, above the lowest form of one isolated vacancy, at which the hops that were found join into an endless path. The energy to make the vacancy, its binding to other defects, and zero-point motion are left out.", "The supercell has 56 atoms and repeats every 8.1 Å, with the crystal's lattice held. The vacancy is made by removing O²⁻, against a uniform background charge, so no polaron goes with it.", "The potential's own values come from structures that the learned potential PET-MAD relaxed and DFT didn't. The potential was trained on r²SCAN, and has no notion of charge.", "Within one search, any second potential only recalculates the energies, with no atom moved, and its figures aren't given here.", "Fixed settings of the search for hops, unless a run says otherwise: BFGS relaxes the defect's forms to 0.015 eV/Å or for 150 steps, whichever comes first. A band starts with 5 to 9 images between its ends, and has springs of 1 eV/Å² and the improved tangent. FIRE moves it to 0.3 eV/Å or for 25 steps, and then, with its top image climbing and looser limits for the others, to 0.04 eV/Å or for 80 steps. A band that passes a resting place is split there. A top image that hasn't settled is then moved on its own, by BFGS. A hop is given up if its ends relax to other places, if over 0.12 eV/Å is left on its top image, or if an atom jumps over 2.2 Å between images. In a larger cell BFGS relaxes each form and saddle to 0.01 eV/Å or for 110 steps, with a saddle kept from moving along its band. Any band still running 120 minutes into the search is stopped, and so is any relaxation at 180 minutes.", "Fixed settings of DFT's correction of a hop: it takes up to 10 quasi-Newton steps, which start from the potential's force constants and move no atom over 0.2 Å. They end once the next is predicted to change the energy by under 0.02 eV, or 0.06 after the last that is allowed, and that change is added. A saddle whose first forces reach 0.15 eV/Å (rms) is also tested by a step off it.", "The remaining notes are on the crystal's structure and ground state.", "The gap in r²SCAN is typically 20 to 30% too narrow, by our tests."], "caution": "Some of these results are doubtful; see the notes after them.", "structure": {"origin_choice": 2, "cell": {"a": 8.084}, "sites": [["Mg", "8a", 0.125, 0.125, 0.125], ["Al", "16d", 0.5, 0.5, 0.5], ["O", "32e", 0.2636, 0.2636, 0.2636]], "relaxed_in": "r²SCAN", "starting_structure": "a measured one from the Crystallography Open Database"}, "values": {"barrier_eV": 1.05, "path_crosses_the_crystal": "in all three directions", "hops_calculated_in_DFT": [{"between": "two O sites", "length_Å": 2.87, "saddle_above_the_lowest_form_eV": 1.05}], "neighbours_of_the_moving_ion": {"at_the_limiting_saddle": "1 Al at 1.75 Å and 2 Mg at 2.01 Å", "nearest_other_atom_there": "O at 2.54 Å", "nearest_Al_there_had_they_not_moved": "1.62 Å", "nearest_Al_when_it_is_on_its_lattice_site": "3 at 1.92 Å"}, "by_the_learned_potential_alone": {"barrier_without_size_correction_eV": null, "energies_along_the_limiting_hop_without_size_correction_eV": [0.0, 0.64, 2.15, 3.96, 2.37, 0.89, 0.06], "limiting_hop_bows_by_Å": 0.4}}, "ground_state": {"method": "r²SCAN", "program": "dft", "energy_above_hull_meV_per_atom": 0, "magnetic_order": "none"}, "notes_on_the_results": {"notes": ["The barrier isn't corrected for the strain between the defect and its periodic copies, which is often worth 0.1 eV. The potential's correction, from a cell of 224 atoms (14.0 Å), wasn't applied, since the potential is too far from r²SCAN here. By a sum over point charges, the charge's interaction with its copies makes the barrier too high by about 0.8 eV divided by the static permittivity, which wasn't calculated.", "On the potential's vacancy and saddle, r²SCAN found forces of 1.38 eV/Å (rms). Relaxing them in r²SCAN moved atoms by up to 0.66 Å. That took 5 steps for the vacancy and 6 steps for the saddle.", "The potential's own barrier has no value, since the top of a hop that may decide the barrier changes from 3.96 to 1.04 eV between supercells of 56 and 224 atoms. Taken as they stand, its energies give 3.96 eV in this supercell. The potential's own barrier is rough, as any over 3 eV is, since a potential learns few cells that are so squeezed.", "The search follows a limited number of forms and hops, and can miss a lower path. Of 4 candidate hops, 3 were followed to a saddle."]}, "run_times": {"this_property": ["The learned potential PET-MAD, relaxations and nudged elastic bands for a vacancy's hops (55 atoms, at least 3 paths, minima and saddles relaxed again with 223 atoms): 5.7 min on 16 vCPUs (AMD EPYC).", "The learned potential PET-MAD, finite-difference Hessian to precondition DFT's steps, 2 runs (55 atoms): 41 to 42 s each on 4 vCPUs (AMD EPYC).", "r²SCAN single point, 13 runs (55 atoms, 1 k-point, charged cell): 11 to 16 s each on 4 vCPUs, summing to 2.8 min.", "Together these used 1.8 vCPU-hours."]}}